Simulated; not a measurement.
{"property": "how strain changes a hop's barrier", "host": "β-Si3N4", "formula": "Si3N4", "defect": "an interstitial Sb", "symbol": "Sb_i", "method": "Plane-wave PAW DFT, in a supercell of 168 sites with one k-point away from Γ, Gaussian smearing of 0.01 eV and no symmetry, at 0 K and without vibrations, dispersion or spin–orbit coupling. The starts are the lowest form and the highest saddle of the lowest path for long-range travel that a search with elastic bands had found in r²SCAN, without strain and with an older build. r²SCAN relaxed the atoms to 0.005 eV/Å without strain, and to 0.01 at each strain of the series. The saddle, to twice those forces, came from a minimum-mode search that tested its curvature and order once but not its ends, and was mostly followed by relaxations across that mode and our own Newton steps along it. HSE06 and PBEsol each moved the atoms again, without strain. Each method has its own lattice and elastic constants, and its cutoff's middle is 570 eV in r²SCAN, 510 eV in HSE06 and 510 eV in PBEsol. Each relaxed cell was searched for lower electronic states. A strained one starts from the unstrained structure and magnetic order, so another form may come lower under strain. Dipoles come from the stress less the perfect supercell's, averaged over the defect's own symmetry. Charged formation energies have Kumagai and Oba's correction, with r²SCAN's static permittivity and its slope in the strain. Their dipoles take the band edge's own slope, in place of the program's estimated offset. A barrier is a plain difference of energies.", "known_error": "This kind missed its check against measurements. The main methods missed five measured migration volumes, all small, by 93% of their mean size on average. Only one was in a host with a gap, germanium, where r²SCAN has the right sign but over twice the size. No saddle's anisotropy was checked. A migration volume can depend on the supercell's size, mostly in oxides and Ge. In r²SCAN a larger supercell changed 13 of 77 migration volumes by over 10% and 0.5 Å³, with a median of 19% among those. Ten of them were among the 32 in oxides, and two among the five in Ge.", "definitions": "Strain and stress are positive in tension. The conventional cell's a lies along x and its b in the plane of x and y, and tensors are listed as xx, yy, zz, yz, xz and xy. The elastic dipole is minus the formation energy's slope in the strain, with the atoms' chemical potentials fixed. The relaxation volume is that energy's slope in the pressure, where 1 Å³ is 6.24 meV/GPa. It's the crystal's change of volume at a fixed number of sites. An atom's listed neighbours are only its nearest, and may leave out bonds that are over about a tenth longer. A charged defect's values depend on where its electrons go, and have the Fermi level tied to the valence band's top unless they name the conduction band. Where a strain splits either edge, dipoles and slopes take its mean. The barrier is the saddle's energy over the lowest form's, which needn't lie beside it, and leaves out the defect's formation. The migration dipole is the saddle's less the mean over the lowest form's orientations, and a positive migration volume means that pressure raises the barrier. Under biaxial strain the crystal is a film on the named plane with a free face, and under uniaxial stress a bar along the named direction with free sides, both by linear elasticity.", "notes": ["This charge needn't be the stable one at a given Fermi level.", "Without strain, one such path runs only along one line, or any equivalent one, and the search found none as low that spreads further."], "host_crystal": {"space_group": "P6_3/m", "a_b_c_Å": {"r²SCAN": [7.605, 7.605, 2.906], "HSE06": [7.598, 7.598, 2.903], "PBEsol": [7.624, 7.624, 2.91]}, "volume_per_atom_Å3": {"r²SCAN": 10.4, "HSE06": 10.36, "PBEsol": 10.46}, "bulk_modulus_GPa": {"r²SCAN": 254, "HSE06": 257, "PBEsol": 241}, "elastic_constants_in_r²SCAN_GPa": {"C11": 436, "C12": 197, "C13": 113, "C33": 569, "C44": 109, "C66": 120}, "band_gap_eV": {"r²SCAN": 4.99, "HSE06": 5.78, "PBEsol": 4.18}, "gap_under_pressure_meV_per_GPa": {"r²SCAN": 14.4, "HSE06": 13.8, "PBEsol": 13.3}}, "lowest_form": {"charge": 1, "net_spin_μB": 0, "structure_in_r²SCAN": {"point_group_within_0.1_Å": "-3", "in_words": "One Sb lies between the sites, with 6 N at 2.57 Å and 6 Si at 2.88 Å.", "nearest_atoms_Å": ["Sb 0.00 0.00 0.00", "N -1.39 -2.04 0.69", "N 1.07 -2.23 -0.69", "N -2.46 0.18 -0.69", "N 2.46 -0.19 0.69", "N 1.39 2.04 -0.69", "N -1.07 2.23 0.69", "Si -2.28 -1.59 -0.76", "Si -2.52 1.18 0.76", "Si 2.52 -1.18 -0.76", "Si -0.24 2.77 -0.76", "Si 2.28 1.59 0.76", "Si 0.24 -2.77 0.76"]}, "Bader_charges_and_volumes_in_r²SCAN": "Sb +0.57 e and 22.3 Å³; the perfect host's N -2.41 e and 15.9 Å³; the perfect host's Si +3.22 e and 3.1 Å³", "elastic_dipole_eV": {"r²SCAN": [17.5, 17.5, 1.8, 0.0, 0.0, 0.0], "HSE06": [16.7, 16.7, 1.4, 0.0, 0.0, 0.0], "PBEsol": [14.9, 14.9, 2.0, 0.0, 0.0, 0.0]}, "relaxation_volume_Å3": {"r²SCAN": 8.0, "HSE06": 7.5, "PBEsol": 7.2}, "relaxation_volume_with_the_Fermi_level_at_the_conduction_band_Å3": {"r²SCAN": 10.3, "HSE06": 9.7, "PBEsol": 9.4}}, "saddle": {"charge": 1, "net_spin_μB": 0, "structure_in_r²SCAN": {"point_group_within_0.1_Å": "-6", "in_words": "One Sb lies between the sites, with 3 N at 2.43 Å, 3 Si at 2.84 Å and 6 N at 2.89 to 2.90 Å.", "nearest_atoms_Å": ["Sb 0.00 0.00 0.00", "N -1.07 2.18 0.01", "N 2.42 -0.17 0.01", "N -1.35 -2.01 0.01", "Si 2.32 1.64 0.01", "Si 0.26 -2.83 0.01", "Si -2.58 1.19 0.01", "N 1.43 2.07 -1.43", "N -2.51 0.20 -1.43", "N 1.08 -2.27 -1.43", "N 1.08 -2.27 1.44", "N 1.43 2.07 1.44", "N -2.51 0.20 1.44"]}, "Bader_charges_and_volumes_in_r²SCAN": "Sb +0.56 e and 22.5 Å³", "elastic_dipole_eV": {"r²SCAN": [17.8, 17.8, 0.6, 0.0, 0.0, 0.0], "HSE06": [17.1, 17.1, 0.3, 0.0, 0.0, 0.0], "PBEsol": [15.2, 15.2, 0.6, 0.0, 0.0, 0.0]}, "relaxation_volume_Å3": {"r²SCAN": 7.9, "HSE06": 7.4, "PBEsol": 7.1}, "relaxation_volume_with_the_Fermi_level_at_the_conduction_band_Å3": {"r²SCAN": 10.2, "HSE06": 9.6, "PBEsol": 9.2}}, "hop": {"largest_moves_between_its_ends": "Sb by (0.0, 0.0, -1.5) Å", "barrier_eV": {"r²SCAN": 0.07, "HSE06": 0.09, "PBEsol": 0.09}, "migration_dipole_eV": {"r²SCAN": [0.4, 0.4, -1.2, 0.0, 0.0, 0.0], "HSE06": [0.3, 0.3, -1.2, 0.0, 0.0, 0.0], "PBEsol": [0.3, 0.3, -1.4, 0.0, 0.0, 0.0]}, "migration_volume_Å3": {"r²SCAN": -0.1, "HSE06": -0.1, "PBEsol": -0.1}, "slopes_of_the_barrier": {"meV_per_%_of_biaxial_strain": {"(0 0 1)": {"r²SCAN": -13, "HSE06": -12, "PBEsol": -13}}, "meV_per_%_of_strain_under_uniaxial_stress": {"[1 0 0]": {"r²SCAN": -4, "HSE06": -3, "PBEsol": -4}}}, "classical_rates_with_an_assumed_prefactor_of_1e13_per_s": {"at_400_°C": "A method's barrier is under 3 kT, so such a rate doesn't apply.", "at_1000_°C": "A method's barrier is under 3 kT, so such a rate doesn't apply."}}, "agreement_of_the_methods": "Each of the defect's volumes and slopes has 3 methods. Of the 5 that aren't close to zero, they agree on every sign, and their range is a median 9% of the largest size. With r²SCAN in a supercell of 336 sites with its own shape and k-point, the migration volume is -0.0 Å³ against -0.1, which differs by 0% of the host's volume per atom. Its dipole's components change by up to 0.1 eV and its principal values by 0.1, of at most 1.2. The barrier there is 0.08 eV against 0.07, a change of 11%.", "series_in_r²SCAN": {"hydrostatic_pressure": {"volume_change_%": [-1.5, 0.0, 1.5], "pressure_GPa": [3.93, 0.0, -3.69], "lowest_form": {"mean_distance_from_Sb_to_its_6_nearest_N_Å": [2.556, 2.566, 2.576]}, "saddle": {"mean_distance_from_Sb_to_its_3_nearest_N_Å": [2.419, 2.427, 2.436]}, "barrier_eV": [0.073, 0.075, 0.076]}, "biaxial_strain_on_(0 0 1)": {"strain_%": [-2.0, -1.0, 0.0, 1.0, 2.0], "stress_GPa": [-12.22, -6.0, 0.0, 5.76, 11.26], "volume_change_per_unit_strain": 1.6, "lowest_form": {"mean_distance_from_Sb_to_its_6_nearest_N_Å": [2.534, 2.55, 2.566, 2.583, 2.6]}, "saddle": {"mean_distance_from_Sb_to_its_3_nearest_N_Å": [2.395, 2.411, 2.427, 2.444, 2.461]}, "barrier_eV": [0.101, 0.087, 0.075, 0.063, 0.051]}, "uniaxial_stress_along_[1 0 0]": {"strain_%": [-1.0, 0.0, 1.0], "stress_GPa": [-3.38, 0.0, 3.43], "volume_change_per_unit_strain": 0.46, "lowest_form": {"mean_distance_from_Sb_to_its_6_nearest_N_Å": [2.562, 2.566, 2.571]}, "saddle": {"mean_distance_from_Sb_to_its_3_nearest_N_Å": [2.423, 2.427, 2.433]}, "barrier_eV": [0.086, 0.075, 0.077]}}, "run_times": ["r²SCAN relaxation and search for lower states of the perfect supercell, in the DFT code (168 atoms): 95 s on 8 vCPUs (AMD EPYC).", "r²SCAN relaxation and search for lower states, in the DFT code (169 atoms): 133 s on 8 vCPUs (AMD EPYC).", "r²SCAN relaxations and searches for lower states under strain of the perfect supercell, in the DFT code, 3 runs (168 atoms): 158 to 314 s each on 8 vCPUs (AMD EPYC).", "r²SCAN relaxations and searches for lower states under strain, in the DFT code (169 atoms): 1,243 s on 8 vCPUs (Intel Xeon).", "r²SCAN saddle search and search for lower states, in the DFT code (169 atoms): 472 s on 8 vCPUs (AMD EPYC).", "r²SCAN saddle searches and searches for lower states under strain, in the DFT code (169 atoms): 986 s on 8 vCPUs (AMD EPYC).", "HSE06 relaxation and search for lower states of the perfect supercell, in the DFT code (168 atoms): 25 s on one H200.", "HSE06 relaxation and search for lower states, in the DFT code (169 atoms): 22 s on one H200.", "HSE06 saddle search and search for lower states, in the DFT code (169 atoms): 21 s on one H200.", "PBEsol relaxation and search for lower states of the perfect supercell, in the DFT code (168 atoms): 61 s on 8 vCPUs (AMD EPYC).", "PBEsol relaxation and search for lower states, in the DFT code (169 atoms): 203 s on 8 vCPUs (Intel Xeon).", "PBEsol saddle search and search for lower states, in the DFT code (169 atoms): 193 s on 8 vCPUs (Intel Xeon).", "r²SCAN relaxation and search for lower states of the perfect supercell, in the DFT code (336 atoms): 179 s on 16 vCPUs (AMD EPYC).", "r²SCAN relaxation and search for lower states, in the DFT code (337 atoms): 464 s on 16 vCPUs (Intel Xeon).", "r²SCAN saddle search and search for lower states, in the DFT code (337 atoms): 430 s on 16 vCPUs (Intel Xeon)."]}